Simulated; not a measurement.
{"formula": "SrMg3SiN4", "space_group": "I4_1/a", "property": "point defect", "of": {"defect": "Sr vacancy"}, "method": {"name": "r²SCAN supercell at one k-point, searched from several starting structures in PBEsol, corrected for its size, and set against HSE06's band edges", "program": "VASP 6.6.1, with our DFT code for the band edges and the permittivity, and pydefect 0.10.1 for the correction", "known_error": "This sort of defect wasn't checked systematically, but donors' levels deeper than 0.1 eV were 0.4 eV from measured ones on average, and anion vacancies' 0.6 eV, and localised holes were up to 0.8 eV too deep; formation energies were 0.5 eV off for Schottky and Frenkel pairs, nearly all in halides, and a like calculation of neutral oxygen vacancies was 0.8 eV off."}, "notes": ["Charges from +2 to −2 were calculated, in a supercell of 72 atoms whose images lie 10.6 Å apart. There, at one mean-value k-point, away from Γ, VASP relaxed 37 defect structures with PBEsol, and then, with r²SCAN, the best at each charge that the defect held. A relaxation stops, often at its first step in the second functional, once it is predicted to gain under 4 meV more in the first or 8 meV in the second, and that gain is counted. One that runs out of steps may have up to 50 meV left. The size correction (after Kumagai and Oba) uses a static permittivity of 16.7 to 17.1 by axis.", "At a charge of 0 or above, the vacancy's holes can bond the anions around it in many ways. So further starting structures brought those anions together, or moved one towards the empty site. The most promising new structures, if any, were also relaxed in r²SCAN, and count where it finds them clearly lower. A still lower one isn't ruled out.", "The remaining notes are on the crystal's structure and ground state.", "The gap in r²SCAN is typically 20 to 30% too narrow, by our tests."], "caution": "Some of these results are doubtful; see the notes after them.", "structure": {"origin_choice": 2, "cell": {"a": 11.519, "c": 13.543}, "sites": [["Sr", "16f", 0.2393, 0.0113, 0.3248], ["Mg", "16f", 0.0032, 0.3898, 0.8204], ["Mg", "16f", 0.0213, 0.4104, 0.5604], ["Mg", "16f", 0.0264, 0.4044, 0.0621], ["Si", "16f", 0.0358, 0.427, 0.3064], ["N", "16f", 0.0436, 0.096, 0.4171], ["N", "16f", 0.0531, 0.0767, 0.2001], ["N", "16f", 0.0804, 0.0749, 0.6856], ["N", "16f", 0.0934, 0.086, 0.9485]], "relaxed_in": "r²SCAN", "starting_structure": "a measured one from the Crystallography Open Database"}, "values": {"host_band_gap_eV": 3.76, "stable_charges": [0, -1, -2], "further_charges_may_be_stable": true, "transition_levels": [{"charges": "0/-1", "above_valence_band_eV": null, "below_conduction_band_eV": null}, {"charges": "-1/-2", "above_valence_band_eV": 0.96, "below_conduction_band_eV": 2.8, "kind": "hole localised at the defect"}], "formation_energy_with_fermi_level_at_valence_band_top_eV": {"+2": 4.86, "0": null, "-1": 4.58, "-2": 5.54}, "formation_energy_with_fermi_level_in_mid_gap_eV": 1.78, "growth_for_these_energies": {"favours_the_defect": "most", "chemical_potentials_from_elements_at_0_K_eV": {"Sr": -1.4}, "in_equilibrium_with": ["N₂ gas at 1000 K and 1 bar", "solid Mg₃N₂ from the Materials Project", "solid MgSiN₂ from the Materials Project"]}, "opposite_growth": {"chemical_potentials_from_elements_at_0_K_eV": {"Sr": 0.0}, "in_equilibrium_with": ["elemental Sr"], "adds_to_formation_energy_eV": 1.4}, "unpaired_electrons": {"-1": 1, "-2": 0}, "capture_of_a_carrier": {"charge_before": -1, "captures": "electron", "zero_phonon_line_eV": 2.8, "relaxation_energy_eV": 0.56, "mean_phonon_energy_meV": 68, "huang_rhys_factor": 8.3, "classical_barrier_to_nonradiative_capture_eV": 2.22, "emission_peak_if_radiative_eV": 2.24, "emission_width_at_300_K_eV": 0.5}}, "ground_state": {"method": "r²SCAN", "program": "our DFT code", "energy_above_hull_meV_per_atom": 0, "magnetic_order": "none"}, "notes_on_the_results": {"notes": ["Aligned by the mean electrostatic potential, HSE06's valence-band top lies 0.59 eV below r²SCAN's, and its conduction-band bottom level with r²SCAN's, whose gap is 3.17 eV with the supercell's settings. Unless it is said below, a deep level stays put while those edges move, so its depth changes by that edge's shift.", "The level (0/−1) isn't given: a further hole may well be held like the one before it, but this method can't show how deeply. At the level (−1/−2) the hole is localised on and around one N (one with 3 Mg, 1 Si and 1 Sr neighbours). Its energy is taken from the orbital that it empties, in the distorted cell with that orbital filled, since r²SCAN would spread it out, and moves with the valence-band top from r²SCAN to HSE06. It isn't known whether the defect can turn positive.", "At a charge of −2, its 7 nearest N (at first 2.64 to 2.97 Å away) move about 0.1 Å outwards, its nearest Mg (at first 3.17 Å away) moves about 0.1 Å inwards, and its 2 nearest Si (at first 3.21 Å away) move by under 0.05 Å on average. At a charge of −1 the defect has the localised hole. 36% of its orbital is on one N, with 38% in all on two more N nearby. The first N's bond to Si, of 1.77 Å, hardly changes, its 3 bonds to Mg, of 1.98 to 2.05 Å, lengthen by 0.04 Å, and its bond to Sr, of 2.76 Å, lengthens by 0.11 Å.", "At a charge of +2 it or the atoms near it can rearrange, but the best such structure that was found misses being stable by 0.39 eV where it comes nearest: one N atom nearby moves 1.6 Å towards the site, and then has 1 N at 1.30 Å.", "At a charge of −1 the defect can capture an electron from the conduction-band bottom, which frees 2.80 eV. The atoms then move, by 2.2 amu^½ Å in mass-weighted distance, and give 0.56 eV to phonons, so the emission peaks at 2.24 eV. Of that relaxation, 0.27 eV is the correction for the cell's size, mostly for the ions' polarisation beyond it. The motion and its forces are only those within the cell. By the forces that set off that motion, the phonons' mean energy is 68 meV, and so the Huang–Rhys factor is 8.3. That makes the band 0.46 eV wide at half its height in the cold, and 0.50 eV at 300 K. The two states' parabolas cross 2.2 eV up, which is the classical barrier to capture without light. Any error in HSE06's gap passes into these energies. Stiff modes rule the phonons' mean energy, so the Huang–Rhys factor is a lower bound. In our tests in GaN, this method's emission peaks were 0.15 to 0.9 eV too low.", "These further numbers aren't settled. By r²SCAN's own states, at +2, +1, 0 and −2, without the trapped one, (+2/−2) lies 0.17 eV above the valence-band top.", "With the Fermi level at the valence-band top, Mg on Sr's site and a distant vacancy of Mg together cost 1.9 eV less, so there this vacancy may turn into such a pair. By this method a hole also traps itself in the perfect crystal, by perhaps 0.16 eV, so no more than the rest of its depth binds it to the defect.", "These numbers aren't settled, and are only for information. With the Fermi level at the valence-band top, the formation energy came out at 4.47 eV or less at a charge of 0. A bound isn't a run's energy, but that of the next charge with a weakly bound carrier added.", "N₂ is taken as no richer than at 1000 K and 1 bar, and all else is at 0 K. With the Fermi level less than 0.99 eV below the conduction-band bottom its energy is below zero, so it would form until it had pushed the Fermi level back.", "Only the nearest neighbours are listed, so longer bonds may be left out. HSE06 often makes so wide a gap too narrow, by a few tenths of an eV or, in the widest, by over 2 eV, so levels may lie further from one edge or both than is given, and one just inside the true gap may be missed. The edges' error also passes into the formation energies of charged states, and of those with a shallow or localised carrier."]}, "run_times": {"this_property": ["Our DFT code, r²SCAN single point (72 atoms, 16 k-points): 28 s on 4 vCPUs (Intel Xeon 6975P-C).", "Our DFT code, HSE06 single point with band energies (72 atoms, 2×2×2 k-mesh, bands at 2 k-points): 3.5 min on 32 vCPUs (AMD EPYC).", "Our DFT code, r²SCAN single point with band energies (72 atoms, 3×3×3 k-mesh, bands at 4 k-points): 13 s on 16 vCPUs (AMD EPYC).", "Our DFT code, r²SCAN DFPT Γ-point phonons, permittivity and Born charges with their ground state (72 atoms, 16 k-points, further k-points of its own for the field's response): 5.7 min on 16 vCPUs (AMD EPYC).", "pydefect, finite-size charge corrections, 30 runs: 2 to 5 s each on 4 vCPUs (AMD EPYC), summing to 80 s.", "Its runs, timed or not, include those on the perfect crystal, and any on an element, but not those behind its hull of competing phases."]}}